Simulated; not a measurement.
{"property": "capture of carriers at a defect's level", "host": "crystalline InGaZnO₄, with Ga and Zn ordered in rows", "formula": "InGaZnO4", "space_group": "P2/m", "defect": "Mg on a site of Zn next to N on a site of O", "symbol": "Mg_Zn–N_O", "level": "(+2/+1)", "lies_on": "site 1 of O's 4 kinds (2 Ga and 2 Zn at a mean 1.99 Å in the crystal)", "method": "Every value is calculated by DFT, and not measured, in our plane-wave PAW DFT code. Each is under its method's name: the screened hybrid HSE06; DD-r²SCAN, which is r²SCAN with a share of 1/ε∞ = 0.247 of unscreened exact exchange; the middle-range hybrid HISS; or plain r²SCAN, whose gap is too narrow. The cell has 168 sites, on r²SCAN's lattice, with one mean-value k-point and smooth cutoffs centred on 510 eV (HSE06 and HISS) and 540 eV (DD-r²SCAN and r²SCAN). Each charge's start came from a search of many sites, shapes and spins in r²SCAN and HSE06, on an earlier build. HSE06 relaxed those starts. To find two states that a downhill path joins, one charge's structure is then given the other charge and relaxed. Each method relaxed both states at those spins, and followed each along the line through the minima, with closed shells kept unpolarised. Lower electronic states were searched for at both minima's structures, and not at the other points. The points take a looser SCF tolerance than the default, which moved a test's energy by under 0.2 meV. Where the carrier leaves its orbital on the defect, the difference of the two curves is extended as a straight line. Levels have Kumagai and Oba's correction (Phys. Rev. B 89, 195205), and count from that method's own band edges. The ions beyond the cell are added, as a second vibration that a point charge displaces, to the relaxation energies, Huang–Rhys factors, light, barriers and cross-sections. Cross-sections follow Alkauskas, Yan and Van de Walle (Phys. Rev. B 90, 075202), on each method's anharmonic curves. All take HSE06's electron–phonon coupling with the bands within 26 meV of the edge, uncorrected for the cell's charge, and a point charge's Sommerfeld factor at HSE06's harmonic mean mass. That analysis is by our own code. There is no spin–orbit coupling, dispersion term, vibrational entropy or narrowing of the gap by vibrations.", "lab_check": {"result": "This kind missed most of the marks that were set before it was compared with measurements. Only its levels passed. The figures are HSE06's, mostly for Si, Ge and GaN, and no gate oxide or silicon nitride was checked.", "levels": "Passed in HSE06 and DD-r²SCAN, and missed in the other two. 55 of 57 were found, and missed by 0.13 eV on average (10% of the gap), and by up to 0.67. DD-r²SCAN's missed by 0.13, HISS's by 0.18 and r²SCAN's by 0.28. Differences within a host missed by 0.14 eV, which is 90% of their mean size, though those over 0.2 eV had the right sign in 93% of pairs. The only three in oxides (Ga₂O₃ and ZnO) were all about 0.4 eV too shallow (34 to 71% of their depth). HSE06's gaps of GaN and AlN are 8% too narrow, and the other hybrids' 5 to 16% too wide. Oxides' gaps may be further off.", "relaxation_energies": "Missed. 20 were too large by 0.17 eV on average (53% of the measured mean), as an offset and not a factor, and the other hybrids' were larger still. In GaN about 0.07 eV of that comes from how the measured ones are defined. Changes within a host were good to 28%, and those over 0.1 eV had the right sign in 96% of pairs. Ten phonon energies were 37% too low, largely as they leave out the ions beyond the cell.", "light": "Missed. All 16 energies were too low, by 0.45 eV on average (17%; DD-r²SCAN's missed by 12% and HISS's by 11%) and by up to 1.3 in ZnO, though changes over 0.2 eV within a host all had the right sign. Ten widths in GaN were within 11% on average, but their order was unreliable.", "cross_sections": "Missed badly. 30 of 44 got a value. The 16 that release under three times their relaxation energy were off by a median factor of 10, and by up to 10⁵. The other 14 were off by a median factor of about 6,000, and by up to 10¹⁰ or more, nearly all too low, as were all 7 at attractive centres.", "barriers": "Missed. The cross-sections' own had a value for only 11, which missed by 0.02 eV on average, or as much as their size. Of the 16 classical barriers on the curves, 8 were under 0.1 eV, and the rest were 0.12 to 2.3 eV. So a high barrier or a small cross-section here doesn't show that the real capture is slow."}, "known_error": "A random sample, of 69 levels of 25 defects, was repeated in HSE06 in a cell about twice as large, at one k-point. In gaps over 2 eV the levels moved by 0.3% of the gap on average, the relaxation energies by 1.5% of their mean and the barriers by 5% of theirs. In narrower gaps those were 1.3%, 7% and 27%, the last mostly in a few cases. Cross-sections typically moved under twofold, but at worst by over 10⁵ (in Ge). By the later, fuller set of those repeats, about one in nine distances between the minima, and one in seven Huang–Rhys factors, moved by 10% or more. Searching 26 crossings in all coordinates changed their barriers by about 20% of their mean, and lowered 5 by over 0.1 eV. In a small cell, VASP's HSE06 repeated 172 sums of the two relaxation energies to 0.3% of their mean in the wider gaps, and to 0.5% in the narrower. In one more it ended in another electronic state, and was 55% higher. A barrier that rests on an extended curve is rough. Searching 61 defects again, with three times the random moves, found a lower state at 7 of their 183 stable charges (4%).", "definitions": "Q is the mass-weighted distance along the straight line from the higher charge's minimum (x = 0) to the lower's (x = 1). A charge's relaxation energy is its energy at the other's structure above its own minimum. Its phonon energy is from the cell's curvature along Q about that minimum, and its Huang–Rhys factor counts the phonons in its relaxation. A barrier on the curves is the least classical energy at which the two states meet, with the carrier at its band's edge. Tunnelling or a crossing off the line can make a real activation energy far lower, and a repulsive centre's field adds to it. Marcus's is (released − λ)²/4λ, for the mean relaxation energy λ, where the two are within twofold. A capture is inverted if it releases more than the final charge's relaxation energy. Light's energies are vertical ones, between the level and that band's edge. They're given where they lie in the gap and both charges keep the carrier on the defect, and don't show that it glows. A width is at half height, for a Gaussian. It takes one vibration along the line for all those in the cell, and so is narrower than they would give wherever soft and stiff ones both take part. A cross-section is for direct capture by many phonons alone, into one final structure, and is the coefficient over √(3kT/m), with the density-of-states mass. It leaves out capture through excited or hydrogen-like states, other vibrations, Auger capture and light, so a real one can be far larger. The carrier is taken to be in its band, though many oxides trap holes by themselves. A host's atom between the sites, with an empty site beside it, has sometimes just swung aside by about 1 Å, with its bonds whole. A small v is a vacancy.", "notes_with_values_in_HSE06_unless_they_name_another_method": ["Some of these results are doubtful; see the notes after them."], "band_gap_eV": {"HSE06": 3.02, "DD-r²SCAN": 4.08, "HISS": 4.04, "r²SCAN": 1.79}, "level_above_valence_band_eV": {"HSE06": 1.46, "DD-r²SCAN": 2.07, "HISS": 2.06, "r²SCAN": 0.51}, "distance_between_the_minima_u½Å": {"HSE06": 2.7, "DD-r²SCAN": 2.71, "HISS": 2.67, "r²SCAN": 2.84}, "longest_move_of_an_atom_Å": {"HSE06": 0.17, "DD-r²SCAN": 0.18, "HISS": 0.17, "r²SCAN": 0.2}, "part_of_each_relaxation_energy_from_ions_beyond_the_cell_eV": 0.26, "states": [{"charge": 2, "net_spin_μB": 1, "structure_in_HSE06": "One O lies between the sites, with 1 N at 1.36 Å, 1 Mg at 1.99 Å, 1 In at 2.20 Å, 2 O at 2.74 to 2.77 Å and 1 Ga at 2.78 Å. One Mg lies 0.45 Å from a 5-fold site of Zn, with 4 O at 1.90 to 1.99 Å and 1 N at 2.07 Å. One N lies 0.57 Å from a 4-fold site of O, with 1 O at 1.36 Å, 1 Ga at 1.97 Å, 1 Mg at 2.07 Å and 1 Zn at 2.11 Å. A 4-fold site of O is empty, 1.23 Å from the O, 2.38 Å from the Mg and 2.56 Å from the N.", "relaxation_is_a_rough_one_from_an_extended_curve_in": "r²SCAN", "relaxation_energy_eV": {"HSE06": 1.27, "DD-r²SCAN": 1.35, "HISS": 1.41, "r²SCAN": 1.06}, "phonon_energy_meV": {"HSE06": 37, "DD-r²SCAN": 38, "HISS": 39, "r²SCAN": 33}, "Huang_Rhys_factor": {"HSE06": 31.0, "DD-r²SCAN": 32.0, "HISS": 33.0, "r²SCAN": 27.0}}, {"charge": 1, "net_spin_μB": 0, "structure_in_HSE06": "One O lies between the sites, with 1 N at 1.54 Å, 1 Mg at 1.96 Å and 1 In at 2.09 Å. One Mg lies 0.38 Å from a 5-fold site of Zn, with 4 O at 1.93 to 2.02 Å and 1 N at 1.97 Å. One N lies 0.54 Å from a 4-fold site of O, with 1 O at 1.54 Å, 1 Ga at 1.90 Å, 1 Mg at 1.97 Å and 1 Zn at 1.97 Å. A 4-fold site of O is empty, 1.07 Å from the O, 2.34 Å from the Mg and 2.58 Å from the N.", "relaxation_energy_eV": {"HSE06": 1.31, "DD-r²SCAN": 1.39, "HISS": 1.45, "r²SCAN": 1.18}, "phonon_energy_meV": {"HSE06": 34, "DD-r²SCAN": 35, "HISS": 37, "r²SCAN": 30}, "Huang_Rhys_factor": {"HSE06": 35.0, "DD-r²SCAN": 36.0, "HISS": 36.0, "r²SCAN": 35.0}}], "electron_capture": {"reaction": "Mg_Zn–N_O(+2) + e⁻ → Mg_Zn–N_O(+1)", "centre": "attractive", "energy_released_eV": {"HSE06": 1.56, "DD-r²SCAN": 2.01, "HISS": 1.98, "r²SCAN": 1.28}, "barrier_rests_on_an_extended_curve_in": "r²SCAN", "barrier_on_the_curves_eV": {"HSE06": 0.01, "DD-r²SCAN": 0.07, "HISS": 0.05, "r²SCAN": 0.0}, "Marcus's_barrier_eV": {"HSE06": 0.01, "DD-r²SCAN": 0.07, "HISS": 0.05, "r²SCAN": 0.01}, "emitted_light_eV": {"HSE06": 0.24, "DD-r²SCAN": 0.62, "HISS": 0.54, "r²SCAN": 0.1}, "absorbed_light_that_frees_the_carrier_eV": {"HSE06": 2.83, "DD-r²SCAN": 3.36, "HISS": 3.39}, "doubts_on_the_cross_section": "The coupling along the line is very weak, as it is where symmetry forbids it, so other vibrations, or a band just past the edge, may carry the capture. An attractive centre often captures much faster through its hydrogen-like states.", "direct_multiphonon_cross_section_at_300_K_cm²": {"HSE06": 1.4e-15, "DD-r²SCAN": 2.7e-16, "HISS": 4.5e-16, "r²SCAN": 2.1e-15}, "its_range_among_the_hybrids_in_decades": 0.7, "in_HSE06": {"coupling_eV_per_u½Å": 0.004, "coupling_taken_at": "Mg_Zn–N_O(+1)", "Sommerfeld_factor_at_300_K": 14.0, "coefficient_at_300_K_cm³_per_s": 3.2e-08, "cross_section_cm²": {"150 K": 2.7e-15, "450 K": 9e-16}, "its_activation_energy_near_300_K_eV": -0.03}}, "hole_capture": {"reaction": "Mg_Zn–N_O(+1) + h⁺ → Mg_Zn–N_O(+2)", "centre": "repulsive", "energy_released_eV": {"HSE06": 1.46, "DD-r²SCAN": 2.07, "HISS": 2.06, "r²SCAN": 0.51}, "barrier_on_the_curves_eV": {"HSE06": 0.01, "HISS": 0.09, "r²SCAN": 0.08}, "Marcus's_barrier_eV": {"HSE06": 0.01, "DD-r²SCAN": 0.09, "HISS": 0.07, "r²SCAN": 0.08}, "emitted_light_eV": {"HSE06": 0.19, "DD-r²SCAN": 0.72, "HISS": 0.65}, "its_width_at_0_K_eV": {"DD-r²SCAN": 0.54}, "absorbed_light_that_frees_the_carrier_eV": {"HSE06": 2.78, "DD-r²SCAN": 3.46, "HISS": 3.51, "r²SCAN": 1.69}, "direct_multiphonon_cross_section_at_300_K_cm²": {"HSE06": 6.5e-19, "DD-r²SCAN": 4.3e-20, "HISS": 7.8e-20, "r²SCAN": 3.4e-20}, "its_range_among_the_hybrids_in_decades": 1.2, "in_HSE06": {"coupling_eV_per_u½Å": 0.0073, "coupling_taken_at": "Mg_Zn–N_O(+2)", "Sommerfeld_factor_at_300_K": 0.00055, "coefficient_at_300_K_cm³_per_s": 5.3e-12, "cross_section_cm²": {"150 K": 6.9e-20, "450 K": 1.7e-18}, "its_activation_energy_near_300_K_eV": 0.07}}, "agreement_between_methods": {"the_level_lies": {"in the gap's lower half": "HSE06 and r²SCAN", "in the gap's upper half": "DD-r²SCAN and HISS"}, "the_lower_barrier_on_the_curves_is": {"neither, within 0.05 eV or both too high": "HSE06, DD-r²SCAN and HISS", "the electron's": "r²SCAN"}, "the_electron's_capture_is": {"inverted": "HSE06, DD-r²SCAN, HISS and r²SCAN"}, "the_hole's_capture_is": {"inverted": "HSE06, DD-r²SCAN and HISS", "not inverted": "r²SCAN"}, "range_of_λ_among_the_hybrids_as_percent_of_its_mean": 10}, "atoms_in_HSE06": {"orbital_that_takes_the_carrier": "By Löwdin's projections at x = 0.5 and one k-point, which can make like atoms differ, it has 55% on N1 (mostly p), 23% on O1 (mostly p) and 5% on Zn1 (mostly d), and 1% on the half of the atoms that is furthest from the defect.", "bonds_and_near_distances_that_change_most_Å_from_+2_to_+1": ["O1–N1 1.356 → 1.538", "Zn1–N1 2.109 → 1.966", "Zn1–O9 2.276 → 2.412", "In1–O1 2.201 → 2.090", "Mg1–N1 2.069 → 1.973", "Ga2–O3 2.264 → 2.195"], "columns": "atom | place at x = 0, in Å from the defect's middle | move to x = 1, in Å | moments at x = 0 and 1, in μB | Bader charges likewise", "nearest_atoms": ["O1 | 0.31 -0.09 -0.48 | -0.12 0.01 -0.12 | 0.28 0.00 | -0.82 -1.00", "Mg1 | -0.76 0.35 1.14 | 0.08 0.01 -0.04 | 0.02 0.00 | 1.74 1.74", "N1 | 1.03 -0.52 0.58 | -0.03 -0.03 0.04 | 0.51 0.00 | -0.64 -1.04", "O2 | -2.33 -0.71 0.96 | 0.01 0.01 0.04 | 0.00 0.00 | -1.43 -1.43", "O3 | -0.52 2.24 1.10 | -0.01 0.03 0.05 | 0.00 0.00 | -1.43 -1.42", "Ga1 | 2.80 0.32 0.68 | -0.10 -0.02 0.01 | 0.02 0.00 | 1.94 1.92", "O4 | -0.47 0.32 3.09 | -0.02 0.02 0.01 | 0.01 0.00 | -1.41 -1.40", "Zn1 | 1.07 -2.63 0.73 | 0.02 0.11 -0.08 | 0.06 0.00 | 1.35 1.31", "In1 | 1.25 -0.73 -2.37 | -0.02 -0.01 0.07 | 0.02 0.00 | 1.99 1.99", "In2 | -2.33 -0.76 -2.40 | 0.04 0.00 0.06 | 0.00 0.00 | 1.94 1.95", "In3 | -0.53 2.35 -2.38 | 0.02 -0.05 0.07 | 0.00 0.00 | 1.94 1.94", "O5 | 1.04 1.22 -3.17 | 0.01 0.00 -0.01 | 0.00 0.00 | -1.29 -1.29", "O6 | -2.12 1.18 -3.27 | 0.01 -0.01 0.01 | 0.00 0.00 | -1.30 -1.31", "O7 | -0.55 -1.55 -3.28 | -0.01 -0.01 -0.03 | 0.00 0.00 | -1.31 -1.32", "O8 | 1.13 -2.62 -1.27 | 0.00 -0.08 -0.07 | 0.03 0.00 | -1.29 -1.30", "Ga2 | -0.51 2.25 3.37 | -0.01 0.01 -0.02 | 0.00 0.00 | 1.98 1.98", "O9 | 1.16 -2.44 3.00 | 0.01 0.00 0.07 | 0.01 0.00 | -1.33 -1.33"]}, "curves_in_HSE06": {"columns": "x | Q in u½Å | the cell's energy in eV above its own minimum, of Mg_Zn–N_O(+2) | of Mg_Zn–N_O(+1). Brackets mark a point that the curve leaves out, as one charge's electrons are changing their state there or before it, and a dash one that wasn't obtained.", "points": ["-1.30 | -3.50 | 2.635 | –", "-0.99 | -2.67 | 1.429 | (3.931)", "-0.68 | -1.83 | 0.625 | (2.930)", "-0.35 | -0.96 | 0.160 | 1.963", "0.00 | 0.00 | 0.000 | 1.053", "0.25 | 0.68 | 0.071 | 0.583", "0.50 | 1.35 | 0.274 | 0.255", "0.75 | 2.03 | 0.591 | 0.063", "1.00 | 2.70 | 1.007 | 0.000", "1.37 | 3.71 | 1.758 | 0.135", "1.79 | 4.82 | (2.403) | 0.595", "2.21 | 5.97 | – | 1.396", "2.66 | 7.19 | – | 2.595"]}, "host_crystal": {"primitive_cell_Å": ["6.6346 0.0248 0.0275", "-1.6479 2.8543 0.0000", "1.6985 0.9806 8.6074"], "supercell_matrix": [[-2, -3, 1], [0, 3, -1], [-1, -3, -1]], "nearest_image_Å": 13.2, "means_over_directions_in_r²SCAN": {"optical_permittivity": 4.05, "static_permittivity": 11.9, "mean_longitudinal_optical_phonon_meV": 70}, "masses_of_one_band_and_valley_in_HSE06": {"electron": {"density_of_states": 0.25, "harmonic_mean": 0.25}, "hole": {"density_of_states": 2.1, "harmonic_mean": 1.7}}}, "notes_on_the_results": {"notes_with_values_in_HSE06_unless_they_name_another_method": ["Mg_Zn–N_O(+2) is never the lowest charge (a negative U), by at least 0.11 eV: +4 and 0 are equal at 0.95 eV from the valence band's edge, though their lowest states and its own aren't all on one kind of site.", "This Mg_Zn–N_O(+1) lies 0.31 eV above the lowest that was found at that charge, which lies on site 3 of O's 4 kinds (2 Ga and 2 Zn at a mean 2.03 Å in the crystal). The level between the two charges' lowest states, which needs a change of site, is at 1.15 eV from the valence band's edge.", "Mg_Zn–N_O(+1) is never the lowest charge (a negative U), by at least 0.31 eV: +4 and 0 are equal at 0.95 eV from the valence band's edge, though their lowest states and its own aren't all on one kind of site.", "In the search for starts this pair at +2 lay above its separated parts at every Fermi level, so there it isn't bound, and would last only while they can't move."]}, "run_times": ["HSE06 relaxation and search for lower electronic states in our DFT code, 4 runs (168 atoms): 25 to 37 s each on one H100.", "HSE06 in our DFT code: both charges' relaxations, the points of both curves, and the searches for lower electronic states (168 atoms): 228 s on one H100.", "HSE06 relaxation of the perfect supercell, and band edges in the primitive cell, in our DFT code (168 atoms): 20 s on one H200.", "HSE06 electron–phonon couplings with the band edges in our DFT code (168 atoms): 200 s on one H100.", "DD-r²SCAN in our DFT code: both charges' relaxations, the points of both curves, and the searches for lower electronic states (168 atoms): 313 s on one H100.", "DD-r²SCAN relaxation of the perfect supercell, and band edges in the primitive cell, in our DFT code (168 atoms): 27 s on one H200.", "HISS in our DFT code: both charges' relaxations, the points of both curves, and the searches for lower electronic states (168 atoms): 319 s on one H100.", "HISS relaxation of the perfect supercell, and band edges in the primitive cell, in our DFT code (168 atoms): 41 s on one H200.", "r²SCAN in our DFT code: both charges' relaxations, the points of both curves, and the searches for lower electronic states (168 atoms): 992 s on 32 vCPUs (AMD EPYC 9755).", "r²SCAN relaxation of the perfect supercell, and band edges in the primitive cell, in our DFT code (168 atoms): 18 s on 32 vCPUs (AMD EPYC)."]}